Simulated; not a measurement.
{"formula": "Ti2Ge", "space_group": "P-62m", "property": "magnetic ground state among collinear orders", "method": {"name": "r²SCAN", "program": "dft", "known_error": "On metals with no moment on V to Ni or in an f shell in our tests, it told rightly whether a magnet has a net moment or is an antiferromagnet in 4 of 7, gave moments to 7 of 18 that have no magnetic order, and made weak magnets' moments several times too large. Its competing phases and elements may have used one too. Put on one zero, their energies agreed within 0.13 meV per atom in nine of ten, but about one magnetic run in fifty ended in another state."}, "structure": {"cell": {"a": 6.928, "c": 3.517}, "sites": [["Ti", "3f", 0.4032, 0, 0], ["Ti", "3g", 0.7411, 0, 0.5], ["Ge", "1a", 0, 0, 0], ["Ge", "2d", "1/3", "2/3", 0.5]], "relaxed_in": "r²SCAN", "starting_structure": "a calculated one from the Alexandria database"}, "values": {"magnetic_order": "none", "kind_of_order_is_decided_in_this_method": true, "net_moment_μB_per_formula_unit": 0.0}, "ground_state": {"method": "r²SCAN", "program": "dft", "energy_above_hull_meV_per_atom": 0}, "notes_on_the_results": {"notes": ["No lower state came from starting with parallel or opposed spins."]}}